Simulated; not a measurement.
{"formula": "ZnSO4", "space_group": "Pnma", "property": "point defect", "of": {"defect": "Ce on Zn's site"}, "method": {"name": "r²SCAN supercell at one k-point, searched from several starting structures in PBEsol, corrected for its size, and set against HSE06's band edges", "program": "VASP 6.6.1, with our DFT code for the band edges and the permittivity, and pydefect 0.10.1 for the correction", "known_error": "Levels of a 4f shell weren't checked against measurement, but in r²SCAN Eu's lay 1.1 and 2.9 eV nearer the valence band, in two crystals, than an empirical model of spectra puts them; formation energies were 0.5 eV off for Schottky and Frenkel pairs, nearly all in halides, and a like calculation of neutral oxygen vacancies was 0.8 eV off."}, "notes": ["Only the nearest neighbours are listed, so longer bonds may be left out.", "The remaining notes are on the crystal's structure and ground state.", "The gap in r²SCAN is typically 20 to 30% too narrow, by our tests."], "caution": "Some of these results are doubtful; see the notes after them.", "structure": {"cell": {"a": 8.615, "b": 6.678, "c": 4.763}, "sites": [["Zn", "4a", 0, 0, 0], ["S", "4c", 0.1785, 0.25, 0.4709], ["O", "4c", 0.1261, 0.25, 0.7676], ["O", "4c", 0.353, 0.25, 0.453], ["O", "8d", 0.125, 0.0663, 0.3331]], "relaxed_in": "r²SCAN", "starting_structure": "a measured one from the Crystallography Open Database"}, "values": {"stable_charges": null, "transition_levels": null, "formation_energy_with_fermi_level_at_valence_band_top_eV": null, "formation_energy_with_fermi_level_in_mid_gap_eV": null}, "ground_state": {"method": "r²SCAN", "program": "our DFT code", "energy_above_hull_meV_per_atom": 0, "magnetic_order": "none"}, "notes_on_the_results": {"notes": ["By its imaginary polar vibration the perfect crystal would distort at 0 K, and these numbers are for the undistorted form.", "Charges from +2 to −2 were calculated, in a supercell of 96 atoms whose images lie 10.9 Å apart. There, at one mean-value k-point, away from Γ, VASP relaxed 20 defect structures with PBEsol, and then, with r²SCAN, the best at each charge that the defect held. A relaxation stops, often at its first step in the second functional, once it is predicted to gain under 4 meV more in the first or 8 meV in the second, and that gain is counted. One that runs out of steps may have up to 50 meV left. The size correction (after Kumagai and Oba) uses a static permittivity taken as 9 to 59 by axis. In our DFT code's perturbation theory with r²SCAN a polar vibration is imaginary, at 43i cm⁻¹, so the crystal has no static permittivity of its own, and that vibration is taken as real and very soft.", "The band edges are HSE06's, by our DFT code, 6.2 eV apart. Aligned by the mean electrostatic potential, HSE06's valence-band top lies 0.92 eV below r²SCAN's, and its conduction-band bottom 0.50 eV above r²SCAN's, whose gap is 4.81 eV with the supercell's settings. Unless it is said below, a deep level stays put while those edges move, so its depth changes by that edge's shift.", "The defect's levels aren't settled, since at a charge of 0, −1 and −2 a run didn't finish or didn't settle.", "The study goes on without counting those runs of the defect, so none of the numbers below is settled. That leaves no calculated state at a charge of −1 and −2, though one there may be stable. It may lie far lower, so any formation energy below may be far too high, and any charge beyond those that were calculated is a guess. As the Fermi level rises through the gap, the defect's charge goes from +2 to +1, then 0. (+2/+1) lies 2.16 eV above the valence-band top and 4.07 eV below the conduction-band bottom. (+1/0) isn't settled: at a charge of 0, a state that holds its electron may be missing. It isn't known whether the defect can turn negative.", "At a charge of +2, it has 6 O at 2.18 to 2.40 Å, where Zn had 6 O at 1.97 to 2.28 Å. At a charge of +1, with one unpaired electron and 98% of the atoms' spin on one Ce, it has 6 O at 2.29 to 2.55 Å, where Zn had 6 O at 1.97 to 2.28 Å, and lies 0.3 Å off the site.", "Formation energy, not settled: 1.33 eV with the Fermi level in mid-gap (−3.95 eV at the valence-band top and 4.43 eV or less at the conduction-band bottom), under the conditions of growth that favour the defect most, with chemical potentials, counted from the elements at 0 K, of −7.59 eV for Ce and −1.42 eV for Zn, in equilibrium with solid ZnO from the Materials Project, solid ZnS from the Materials Project and solid Ce₂(SO₄)₃ (structure by analogy). Where the energy is below zero, the defect would form until it had moved the Fermi level.", "At a charge of +2 the defect can capture an electron from the conduction-band bottom, which frees 4.07 eV. Its luminescence isn't settled, since its levels aren't, so these numbers are only for information. The atoms then move, by 8.5 amu^½ Å in mass-weighted distance, and give 1.15 eV to phonons, so the emission peaks at 2.91 eV. Of that relaxation, 0.55 eV is the correction for the cell's size, mostly for the ions' polarisation beyond it. The motion and its forces are only those within the cell. By the forces that set off that motion, the phonons' mean energy is 91 meV, and so the Huang–Rhys factor is 13. That makes the band 0.76 eV wide at half its height in the cold, and 0.79 eV at 300 K. The two states' parabolas cross 1.8 eV up, which is the classical barrier to capture without light. Any error in HSE06's gap passes into these energies.", "At a charge of 0, −1 and −2 at least one starting structure didn't settle, or rearranged the whole cell, and is left out. Where Ce has a partly filled d or f shell, its levels are less sure, since r²SCAN misplaces such a shell. Spin–orbit coupling is left out, though it is strong in the f shell of Ce.", "These further numbers aren't settled. By r²SCAN's own states, at +2, +1 and 0, (+1/0) lies 0.24 eV inside the conduction band. A carrier in a wide orbital is counted from its band edge there, and moves with it from r²SCAN to HSE06. The energy of so spread an electron depends on the cell. At its one k-point, the perfect crystal's lowest empty level lies 0.45 eV above the conduction-band bottom.", "Another form of this crystal is 2 meV per atom lower, so this one may be unstable to a distortion that this supercell can't hold."]}, "run_times": {"this_property": ["Our DFT code, r²SCAN single point (24 atoms, 36 k-points): 9 s on 4 vCPUs (Intel Xeon 6975P-C).", "Our DFT code, HSE06 single point (24 atoms, 24 k-points): 26 s on 16 vCPUs (AMD EPYC).", "Our DFT code, r²SCAN single point with band energies (24 atoms, 90 k-points, bands at 4 k-points): 14 s on 4 vCPUs (Intel Xeon).", "Our DFT code, r²SCAN DFPT Γ-point phonons, permittivity and Born charges with their ground state (24 atoms, 36 k-points, further k-points of its own for the field's response): 46 s on 16 vCPUs (AMD EPYC).", "pydefect, finite-size charge corrections, 12 runs: 2 to 4 s each on 4 vCPUs, summing to 33 s.", "Its runs, timed or not, include those on the perfect crystal, and any on an element, but not those behind its hull of competing phases."]}}